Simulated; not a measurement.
{"formula": "Sr2FeInO5", "space_group": "Cmc2_1", "property": "spontaneous polarisation and its reversal", "method": {"name": "r²SCAN+U (U = 2.5 eV on Fe), by the Berry phase along a path from a relaxed non-polar structure, at 0 K", "program": "The DFT code, with our own scripts for that structure, the path, the branch and the barrier", "known_error": "In our tests on 22 ferroelectric phases, the polarisation at 0 K was typically 28% from the one measured at finite temperature and usually too high, by half or more in all five with barriers under 5 meV per atom. At worst it was 6.6 times the measured one in SrBi₂Ta₂O₉ and 3.5 times in Sn₂P₂S₆, or 1.9 and 2.3 times other published values, which we took up only after seeing those misses. No measurement tests the barrier or the field."}, "notes": ["The polarisation is the change from the reference, a non-polar structure halfway to the reversed crystal, on the one branch that the Berry phase follows over 7 points of a path from there to the crystal, which are interpolated and not relaxed. It is the charge that this route carries, and one that moves other atoms, or turns whole molecules, can give another size or the opposite sign.", "The reference was relaxed with its symmetry held, and is given with its own axes, origin and order of sites.", "The shifts of the crystal's sites run from the reference to the crystal, and are measured from the mean of the O atoms.", "The reference is the top of the path. Another route could be easier.", "The ideal field comes from the path's steepest slope of the energy against the polarisation, with the whole crystal turning over at once. Real crystals switch at far lower fields, by moving the walls between domains, if they don't break down first.", "Of six far references that were found, DFT was given only the two that a learned potential, PET-OMat, chose after relaxing each itself. No value here is the potential's.", "References were sought only in the cell of the crystal's magnetic order. An antipolar order that needs a larger cell wasn't tried, and could lie far lower, even below the crystal.", "The remaining notes are on the crystal's structure and ground state.", "In our tests on oxides, the gap in r²SCAN with a U missed measured ones by 0.5 eV on average, and was about as often too wide as too narrow.", "r²SCAN+U can choose the wrong magnetic order, or give one to a crystal that really has none."], "caution": "Some of these results are doubtful; see the notes after them.", "values": {"spontaneous_polarisation_μC_per_cm2": 42.0, "switching_barrier_upper_bound_meV_per_atom": 85.1, "polar_well_depth_upper_bound_meV_per_atom": 85.1, "ideal_switching_field_upper_bound_MV_per_cm": 39.3, "its_components_along_the_axes_μC_per_cm2": {"c": 42.0}, "quanta_between_branches_μC_per_cm2": {"c": 67.8}, "shifts_along_the_polarisation_Å": {"Sr1": 0.32, "Sr2": 0.18, "Fe": 0.5, "In": 0.16, "O1": -0.15, "O2": 0.18, "O3": 0.11, "O4": 0.11, "O5": -0.26}, "reference_band_gap_eV": 1.48, "reference_energy_above_the_crystal_meV_per_atom": 85.1, "reference_structure": {"space_group": "Cmcm", "cell": {"a": 3.365, "b": 14.674, "c": 9.833}, "sites": [["Sr", "8f", 0, 0.3767, 0.032], ["Fe", "4c", 0, 0.0078, 0.25], ["In", "4c", 0, 0.7245, 0.25], ["O", "4a", 0, 0, 0], ["O", "4c", 0, 0.5631, 0.25], ["O", "4c", 0, 0.8797, 0.25], ["O", "8f", 0, 0.2127, 0.1114]]}}, "structure": {"cell": {"a": 3.328, "b": 14.189, "c": 10.471}, "sites": [["Sr", "4a", 0, 0.1179, 0], ["Sr", "4a", 0, 0.1328, 0.4223], ["Fe", "4a", 0, 0.4925, 0.2351], ["In", "4a", 0, 0.2168, 0.703], ["O", "4a", 0, 0.0544, 0.6729], ["O", "4a", 0, 0.286, 0.0661], ["O", "4a", 0, 0.2976, 0.3367], ["O", "4a", 0, 0.3752, 0.6983], ["O", "4a", 0, 0.4998, 0.9128]], "relaxed_in": "r²SCAN+U (U = 2.5 eV on Fe)", "starting_structure": "a calculated one from the Alexandria database"}, "ground_state": {"method": "r²SCAN+U", "program": "dft", "energy_above_hull_meV_per_atom": 42, "magnetic_order": "antiferromagnetic"}, "notes_on_the_results": {"notes": ["The path has a gap at every point that was calculated.", "The search went on to far references, which take a large shear, or a shift of over 1.2 Å for some atom or 0.56 Å as a root mean square. Their paths' values are printed only for comparison, since a real crystal may well not switch by so long a route.", "A far one, in space group Pmmm, lies 188 meV per atom above the crystal. Its unrelaxed path's barrier is 210 meV per atom, and it carries 42.0 μC/cm².", "A far one, in space group P-1, lies 246 meV per atom above the crystal. Its unrelaxed path's barrier is 246 meV per atom, and it carries 42.0 μC/cm².", "The remaining notes are on the crystal's structure and ground state.", "The crystal's relaxation moved far from the starting structure."]}, "run_times": {"this_property": ["r²SCAN+U relaxation, 7 runs (36 atoms, spin-polarised): from 13 s (20 k-points, 2 steps) to 66 s (24 k-points, 11 steps) on 16 vCPUs (Intel Xeon), summing to 4.1 min.", "r²SCAN+U single point, 3 runs (spin-polarised): from 12 s (18 atoms, 160 k-points) to 44 s (36 atoms, 80 k-points) on 16 vCPUs (Intel Xeon), summing to 88 s.", "r²SCAN+U single point with band energies, 6 runs (spin-polarised): from 16 s (18 atoms, 160 k-points, bands at 18 k-points) to 2.7 min (36 atoms, 90 k-points, bands at 79 k-points) on 16 vCPUs, summing to 7.1 min.", "r²SCAN+U single point with Berry-phase polarisation, 27 runs (36 atoms, 48 k-points, spin-polarised): 24 to 90 s each on 16 vCPUs (Intel Xeon), summing to 17 min.", "The learned potential PET-OMat, screening of polarisation-switching paths (36 atoms, 6 paths): 39 s on 4 vCPUs (AMD EPYC).", "Together these used 8.0 vCPU-hours."]}}